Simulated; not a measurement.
{"formula": "ZrTaRu2", "space_group": "Fm-3m", "property": "Bader charges", "method": {"name": "r²SCAN, with Bader's analysis of the density", "program": "our DFT code", "known_error": "In our tests on over 100 crystals, our DFT code's and VASP's mean charges of an element differed by 0.01 e in the median, and by about 0.3 e at most, in perchlorates, where our DFT code's match a calculation with all the electrons."}, "notes": ["A Bader charge is not an oxidation state: in a salt it's usually smaller, and in an alloy it also counts how the atoms share the space.", "Our own script averages the atoms' charges, and gives any maximum of the density on a bond between two like atoms of a non-metal or metalloid to those atoms.", "Electrons between the atoms, as in an electride, count as an atom's unless the density has a maximum there.", "The values leave out spin–orbit coupling."], "caution": "The crystal's structure or ground state is in some doubt; see the notes after the results.", "structure": {"cell": {"a": 6.407}, "sites": [["Zr", "4a", 0, 0, 0], ["Ta", "4b", 0.5, 0.5, 0.5], ["Ru", "8c", 0.25, 0.25, 0.25]], "relaxed_in": "r²SCAN", "starting_structure": "a calculated one from the Alexandria database"}, "values": {"mean_charges_e": {"Zr": 1.59, "Ta": 1.07, "Ru": -1.33}, "mean_basin_volumes_Å3": {"Zr": 12.2, "Ta": 14.6, "Ru": 19.4}}, "ground_state": {"method": "r²SCAN", "program": "our DFT code", "energy_above_hull_meV_per_atom": 57, "magnetic_order": "ferromagnetic", "kind_of_order_is_decided_in_this_method": false}, "notes_on_the_results": {"notes": ["The remaining notes are on the crystal's structure and ground state.", "The magnetic order is undecided, since the lowest states are too close to rank with confidence. DFT often gives a metal weak moments that the real one lacks, so this one's may not be real."]}, "run_times": {"this_property": ["Our DFT code, r²SCAN single point with Bader charges (4 atoms, 15×15×15 k-mesh, spin-polarised): 60 s on 4 vCPUs (Intel Xeon)."]}}